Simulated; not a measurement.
{"formula": "FeIn2S4", "space_group": "I-42m", "property": "effective masses", "method": {"name": "r²SCAN+rVV10 without spin–orbit coupling or phonons, as the bare bands' conductivity masses, averaged over each edge's carriers at 300 K", "program": "The DFT code and BoltzTraP2 26.3.1", "known_error": "We have no test on magnets or on bands as narrow as its holes', whose masses depend strongly on the functional, and whose real carriers often hop as small polarons."}, "notes": ["A carrier's mass is the harmonic mean over directions.", "The distance to the next band is the least at one k-point, among the states within 0.1 eV of the edge.", "The masses are averaged over magnetic domains.", "Spin–orbit coupling on its heavy atoms can change the masses markedly.", "The moments are held in their order, which a real crystal may have lost at 300 K. Another order, even of nearly the same energy, can halve or double a heavy mass.", "The remaining notes are on the crystal's structure and ground state.", "Without a U, the gap in r²SCAN+rVV10 of a compound with moments on an open d shell can be several times too narrow.", "r²SCAN+rVV10 can choose the wrong magnetic order, or give one to a crystal that really has none."], "caution": "Some of these results are doubtful; see the notes after them.", "values": {"electron_mass_mₑ": 0.43, "electron_masses_by_direction_mₑ": {"in the ab plane": 0.47, "along c": 0.37}, "electron_density_of_states_mass_mₑ": 0.4, "effective_density_of_conduction_states_at_300_K_per_cm3": 6.3e+18, "distance_to_the_next_conduction_band_of_its_spin_eV": 0.72, "hole_mass_mₑ": 6.0, "hole_masses_by_direction_mₑ": {"in the ab plane": 5.7, "along c": 6.8}, "hole_density_of_states_mass_mₑ": 10, "effective_density_of_valence_states_at_300_K_per_cm3": 8.3e+20, "distance_to_the_next_valence_band_of_its_spin_eV": 0.86}, "structure": {"cell": {"a": 5.554, "c": 10.929}, "sites": [["Fe", "2a", 0, 0, 0], ["In", "4d", 0, 0.5, 0.25], ["S", "8i", 0.2505, 0.2505, 0.112]], "relaxed_in": "r²SCAN+rVV10", "starting_structure": "a calculated one from the Alexandria database"}, "ground_state": {"method": "r²SCAN+rVV10", "program": "dft", "energy_above_hull_meV_per_atom": 36, "magnetic_order": "antiferromagnetic"}, "notes_on_the_results": {"notes": ["The gap of these bands, 0.48 eV, is well under HSE06's, 2.06, but HSE06 can overstate the gaps of such compounds, so either may be the nearer.", "The real crystal may be a metal, without these band edges.", "The magnetic cell is twice as large as the crystal's primitive cell. That folds the bands, so the next band can be the same one, brought from another wavevector.", "The remaining notes are on the crystal's structure and ground state.", "Another structure of this formula, one from the Materials Project in space group Fd-3m, lies 28 meV per atom below the crystal."]}, "run_times": {"this_property": ["r²SCAN+rVV10 single point with band energies, 6 runs (14 atoms, 128 k-points, spin-polarised): from 13 s (bands at 1 k-point) to 65 s (bands at 248 k-points) on 16 vCPUs (AMD EPYC), summing to 4.0 min.", "BoltzTraP2, band interpolation and Boltzmann transport (14 atoms, 4 bands, 328 irreducible k-points): 4 s on 4 vCPUs (AMD EPYC).", "Together these used 64 vCPU-minutes."]}}